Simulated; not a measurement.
{"material": "amorphous Si₅₈Al₁₆Ti₁₅B₁₁ oxide", "nominal_atomic_percent": {"Al": 5.58, "B": 3.84, "O": 65.1, "Si": 20.24, "Ti": 5.24}, "how_its_cells_were_made": "The learned potential PET-MAD-S 1.6 cooled 6 melts of about 100 atoms (starting temperature 4300 to 4500 K) at 120 K/ps, with its pressure corrected to DFT's, to 45% of their starting temperature, and then to 300 K in a few ps. VASP, in r²SCAN+rVV10 without spin, then relaxed each glass's atoms and volume at 0 K. Springs kept the hot anions from pairing. So fast a quench leaves more disorder than a real glass has, and the composition may really crystallise or unmix.", "caution": "Some of these results are doubtful; see the notes after them.", "cell": "Number 5 of 6. One cell's values scatter about the glass's.", "atoms_in_the_cell": {"Al": 6, "B": 4, "O": 65, "Si": 20, "Ti": 5}, "structure": {"method": "A learned potential's quench, last relaxed in r²SCAN+rVV10 by our DFT code.", "cubic_cell_side_angstrom": 11.137, "positions_angstrom": {"Al": [[6.97, 6.9, 2.47], [8.87, 11.04, 4.14], [6.57, 1.33, 8.34], [1.14, 6.22, 7.86], [7.63, 7.51, 11.0], [3.36, 9.37, 3.59]], "B": [[9.53, 2.5, 1.07], [4.95, 8.42, 1.39], [2.68, 0.64, 4.42], [0.15, 10.03, 0.35]], "O": [[8.55, 3.36, 0.63], [5.97, 1.7, 1.56], [5.64, 6.41, 7.73], [9.95, 4.62, 9.0], [8.08, 0.56, 0.39], [4.19, 8.8, 0.3], [9.05, 7.17, 9.85], [1.54, 5.97, 4.56], [3.69, 11.04, 4.2], [9.94, 10.28, 9.47], [2.35, 6.99, 6.82], [6.44, 2.03, 10.01], [0.26, 8.78, 10.92], [1.68, 6.03, 9.48], [7.11, 7.78, 6.15], [1.1, 11.01, 0.11], [4.04, 5.49, 5.13], [2.99, 10.5, 6.85], [8.22, 9.02, 0.43], [8.23, 5.9, 7.57], [1.07, 1.87, 2.09], [2.89, 4.77, 0.39], [7.96, 6.09, 1.15], [10.68, 6.95, 8.09], [1.77, 9.72, 2.96], [6.12, 7.72, 1.15], [9.6, 0.51, 7.28], [5.02, 0.94, 7.69], [10.27, 10.44, 1.16], [5.76, 6.08, 3.31], [6.04, 8.25, 9.71], [3.06, 3.79, 9.15], [9.65, 7.63, 5.53], [6.82, 5.9, 10.08], [9.7, 2.28, 2.42], [10.69, 8.4, 3.27], [6.59, 5.15, 5.65], [0.74, 4.73, 7.14], [8.22, 7.55, 3.4], [0.17, 3.53, 4.4], [1.86, 2.35, 10.98], [3.15, 8.15, 4.89], [10.66, 11.02, 3.78], [5.85, 4.22, 1.21], [2.71, 1.1, 8.84], [9.14, 1.52, 4.9], [10.24, 5.82, 3.66], [8.3, 9.99, 5.35], [5.62, 3.53, 3.77], [7.42, 10.95, 8.65], [4.22, 6.19, 9.86], [0.63, 2.66, 8.74], [1.02, 8.95, 8.18], [0.77, 9.44, 5.4], [7.49, 2.12, 7.09], [1.64, 1.32, 4.62], [8.13, 10.58, 2.67], [9.93, 3.05, 6.84], [10.43, 2.0, 0.17], [5.73, 10.79, 10.97], [1.14, 4.67, 2.35], [4.1, 9.95, 9.05], [3.72, 2.9, 2.25], [8.99, 9.03, 7.63], [4.62, 8.74, 2.64]], "Si": [[8.9, 10.57, 8.25], [0.49, 5.01, 3.8], [3.75, 0.1, 8.09], [2.85, 6.59, 5.27], [5.61, 6.68, 9.3], [2.11, 2.49, 9.31], [5.04, 9.52, 10.27], [0.43, 9.64, 3.81], [6.91, 6.29, 6.73], [5.34, 3.03, 2.23], [8.63, 10.36, 1.17], [9.69, 7.32, 3.93], [5.48, 5.04, 4.46], [10.88, 3.75, 7.91], [6.55, 1.03, 0.14], [0.72, 1.36, 0.58], [8.5, 8.62, 6.11], [9.4, 6.11, 8.65], [2.94, 5.22, 9.98], [8.96, 1.82, 6.53]], "Ti": [[2.23, 3.54, 1.49], [10.67, 8.62, 9.28], [10.96, 1.91, 3.71], [7.32, 4.61, 0.31], [1.96, 9.03, 6.66]]}}, "density": {"method": "The volume that VASP's r²SCAN+rVV10 gave after the learned potential's quench.", "known_error": "It was 4% from the measured density (root mean square) in 45 oxide glasses and dense films.", "g_per_cm3": 2.46}, "thermal_conductivity": {"method": "Calculated by the harmonic theory of Allen and Feldman, in r²SCAN+rVV10 without spin, by our plane-wave PAW DFT code. That relaxed the cell's atoms again at its volume, to 0.003 eV/Å, and found its force constants by perturbation theory, at 500 eV and Γ. They were interpolated to 4×4×4 wavevectors, with the long-ranged forces of the Born charges. A mode's diffusivity sums its couplings to the others by the heat flux, and we gave that sum's delta function a Gaussian's standard deviation of 1.5 meV, which is four spacings of the lower half of the modes. The modes have Bose–Einstein statistics, and the structure is frozen at every temperature. Anharmonicity, the long free paths of sound waves, any electrons' heat and a film's interfaces are left out.", "known_error": "It usually reads low, and it failed its check on films. For about 55 bulk oxide glasses at room temperature, it gave a median 0.8 of the measured value, and 0.65 to 1.1 for eight in ten. About a quarter of those were measured as diffusivities, which we multiplied by our own heat capacities. For 19 oxide and nitride films the median was 0.8 too, but that range was 0.5 to 1.6, and it predicted the changes between one laboratory's films no better than assuming none. In–Zn and In–Ga–Zn oxides read 0.45 to 0.75, and no oxide of Hf or Zr could be checked. Other temperatures are nearly unchecked, and the cold values can be much lower still, as Si₃N₄'s was at 100 K.", "at_300_k_w_per_m_k": 0.822, "along_x_y_and_z_at_300_k_w_per_m_k": [0.83, 0.858, 0.78], "by_temperature_w_per_m_k": {"100 K": 0.409, "150 K": 0.57, "200 K": 0.681, "250 K": 0.762, "300 K": 0.822, "400 K": 0.906, "500 K": 0.959, "600 K": 0.994}}, "dielectric_response": {"method": "Perturbation theory in r²SCAN+rVV10 by our DFT code, on a shifted 2×2×2 mesh, with the ions' part from the harmonic modes at Γ. One soft mode can dominate that part in a cell.", "known_error": "These weren't themselves checked against measurements. In 356 oxide cells both constants were a median 2% above those of a method in VASP, whose static constant erred by about 25% against measured oxides. That one was 1.6 to 1.8 times too high for five of nine films with much La or Zr, and only 0.4 to 0.6 of the four highest measured constants, those of Nb₂O₅, SrTa₂O₆, LaLuO₃ and a bismuth borate.", "electronic_dielectric_constant": 2.53, "static_dielectric_constant": 5.43, "mean_born_charges_e": {"Al": 2.74, "B": 2.29, "O": -1.72, "Si": 3.31, "Ti": 3.99}}, "notes_on_the_results": {"caution": ["In this cell, as last relaxed in r²SCAN+rVV10 by our DFT code, boron has only two neighbours within 2 Å at 1 of 4 sites. The learned potential's fast quench often leaves such atoms, which a real glass needn't have. In r²SCAN+rVV10, cells with them typically have a harmonic mode at 1,800 to 2,100 cm⁻¹, which cells without them lack."]}, "run_times": ["r²SCAN+rVV10 relaxation, perturbation theory with a field and Allen–Feldman sums in our DFT code (100 atoms): 442 s on 16 vCPUs (AMD EPYC)."]}